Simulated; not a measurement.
{"formula": "KLiS", "space_group": "P4/nmm", "property": "lattice thermal conductivity", "of": {"temperature_K": 600}, "method": {"name": "the phonons' Boltzmann equation with three-phonon, four-phonon and isotope scattering, and wave-like tunnelling between branches, on forces from r²SCAN", "program": "The DFT code, phono3py 4.13 and FourPhonon 1.3, with our own scripts for the force constants", "known_error": "In our test of r²SCAN near 300 K on 7 crystals with such strongly damped phonons, it was typically a factor of 1.4 from the measured value, and mostly too low."}, "notes": ["The crystal is taken as perfectly ordered, and any mixing of its elements on one kind of site, as in a solid solution, would usually lower the conductivity, and greatly if their masses differ widely.", "The conductivity is a mean over directions, for the perfect lattice as it is at 0 K, whether or not that survives to this temperature.", "The force constants were fitted to the forces in 108 randomly displaced supercells, with Born charges found by perturbation theory with r²SCAN.", "The strongest bonds set the cubic forces' share, which says little of a loosely held atom.", "The carriers' medians are weighted by the heat that each mode carries, and that of the free path needn't be the product of the other two. These medians follow whichever modes still carry the heat, so more scattering can raise them.", "Branches are counted from the lowest at each wavevector.", "The phonons' mesh has 2,025 wavevectors, and a listed mode's share of the heat is that of all its equivalent wavevectors together. The modes nearest Γ also stand for the longer waves that the mesh misses, so their shares, and those of the lowest frequencies, depend on the mesh. The four-phonon rates are sampled at random, so the lifetime and share of a mode that is scattered mostly that way can be far off.", "Tunnelling between branches is in the conductivity, and is left out of the shares of the heat and of the medians.", "Wavevectors q are in the reciprocal axes of the conventional cell.", "The remaining notes are on the crystal's structure and ground state.", "The gap in r²SCAN is typically 20 to 30% too narrow, by our tests."], "caution": "Some of these results are doubtful; see the notes after them.", "values": {"conductivity_W_per_m_K": 1.6, "conductivity_by_axis_W_per_m_K": {"a": 1.9, "b": 1.9, "c": 1.1}, "isotopically_pure_conductivity_W_per_m_K": 1.6, "conductivity_in_100_nm_grains_W_per_m_K": 1.4, "conductivity_by_axis_within_one_100_nm_grain_W_per_m_K": {"a": 1.6, "b": 1.6, "c": 0.92}, "frequency_below_which_heat_is_carried_in_100_nm_grains_cm-1": {"50%": 75, "90%": 184}, "percent_of_heat_by_the_lowest_three_branches_in_100_nm_grains": 69, "lattice_thermal_diffusivity_mm2_per_s": 0.87, "isochoric_heat_capacity_MJ_per_m3_K": 1.87, "heat_carriers": {"median_free_path_nm": 7.1, "median_speed_km_per_s": 2.9, "median_lifetime_ps": 2.1, "percent_of_heat_capacity_that_carries_half_the_heat": 1.3}, "frequency_below_which_heat_is_carried_cm-1": {"50%": 63, "90%": 172}, "percent_of_heat_by_frequency_cm-1": {"0 to 50": 41, "50 to 100": 33, "100 to 150": 13, "150 to 200": 7, "200 to 250": 1, "250 to 300": 1, "over 300": 5}, "percent_of_heat_by_branch": {"1": 27, "2": 24, "3": 23, "4": 2, "5": 6, "6": 4, "7 to 18": 14}, "modes_that_carry_the_most_heat": [{"branch": 3, "at": "q = (1/15, 0, 0)", "equivalent_wavevectors": 4, "frequency_cm-1": 28, "speed_km_per_s": 5.4, "lifetime_ps": 20, "percent_of_heat": 4.7}, {"branch": 1, "at": "q = (1/15, 0, 0)", "equivalent_wavevectors": 4, "frequency_cm-1": 14, "speed_km_per_s": 2.9, "lifetime_ps": 47, "percent_of_heat": 3.2}, {"branch": 3, "at": "q = (1/15, 0, 1/9)", "equivalent_wavevectors": 8, "frequency_cm-1": 38, "speed_km_per_s": 5.1, "lifetime_ps": 8.1, "percent_of_heat": 3.0}, {"branch": 1, "at": "q = (1/15, 0, 1/9)", "equivalent_wavevectors": 8, "frequency_cm-1": 21, "speed_km_per_s": 2.8, "lifetime_ps": 22, "percent_of_heat": 2.5}, {"branch": 2, "at": "q = (1/15, 0, 0)", "equivalent_wavevectors": 4, "frequency_cm-1": 19, "speed_km_per_s": 3.7, "lifetime_ps": 15, "percent_of_heat": 1.7}, {"branch": 2, "at": "q = (1/15, 0, 1/9)", "equivalent_wavevectors": 8, "frequency_cm-1": 24, "speed_km_per_s": 3.4, "lifetime_ps": 10, "percent_of_heat": 1.6}, {"branch": 2, "at": "q = (0, 0, 1/9)", "equivalent_wavevectors": 2, "frequency_cm-1": 15, "speed_km_per_s": 2.7, "lifetime_ps": 50, "percent_of_heat": 1.5}, {"branch": 1, "at": "q = (0, 0, 1/9)", "equivalent_wavevectors": 2, "frequency_cm-1": 15, "speed_km_per_s": 2.7, "lifetime_ps": 50, "percent_of_heat": 1.5}], "heat_capacity_weighted_anharmonic_linewidth_percent_of_frequency": 7.6, "cubic_forces_at_classical_thermal_displacements_percent_of_harmonic": 29, "four_phonon_percent_of_heat_carrying_phonons_scattering": 16, "tunnelling_percent_of_conductivity": 12}, "structure": {"origin_choice": 2, "cell": {"a": 4.309, "c": 6.956}, "sites": [["K", "2c", 0.25, 0.25, 0.3404], ["Li", "2a", 0.75, 0.25, 0], ["S", "2c", 0.25, 0.25, 0.8121]], "relaxed_in": "r²SCAN", "starting_structure": "a calculated one from the Materials Project"}, "ground_state": {"method": "r²SCAN", "program": "dft", "energy_above_hull_meV_per_atom": 0, "magnetic_order": "none"}, "notes_on_the_results": {"notes": ["The conductivity would be 20% higher without four-phonon scattering, and 1% lower in the relaxation-time approximation.", "Our own correction for the longest sound waves, which phono3py's mesh samples poorly, gives 10% of the conductivity.", "The grains' walls are taken to scatter every phonon. The conductivity in grains includes 0.19 W/(m K) of tunnelling, which was calculated again with the walls' scattering added to the modes' widths. The values by axis within one grain include tunnelling.", "Tunnelling isn't calculated again for the mean values without four-phonon scattering and with one isotope of each element, but is held at 0.19 W/(m K).", "By the fitted force constants, the lowest optical mode at Γ is 110 cm⁻¹, moving the atoms mostly perpendicular to c, with 90% of its kinetic energy on K; and the lowest mode of the waves that double the cell, at Z, is 49 cm⁻¹, moving the atoms mostly perpendicular to c, with 49% of its kinetic energy on S, 41% on K and 11% on Li. A mode can be low because its atoms are heavy, so these shares needn't show which atom is held most loosely.", "At 600 K its phonons are strongly damped. Heat then also shifts their frequencies, which is left out, and can change the value by a third or more.", "A separate calculation of its harmonic spectrum, by frozen waves, found no imaginary mode at its own wavevectors.", "The remaining notes are on the crystal's structure and ground state.", "Learned potentials relaxed some other structures of this formula and put them higher, and DFT didn't calculate them, so one may still be lower."]}, "run_times": {"this_property": ["Drawing of randomly displaced supercells: 1 s on 4 vCPUs (Intel Xeon).", "r²SCAN single point, 104 runs: from 6 s (18 atoms, 12 k-points) to 18 s (30 atoms, 12 k-points) on 4 vCPUs (AMD EPYC), summing to 20 min.", "r²SCAN single point, 8 runs: from 6 s (18 atoms, 48 k-points) to 11 s (30 atoms, 3×3×3 k-mesh) on 16 vCPUs (AMD EPYC), summing to 68 s.", "r²SCAN DFPT permittivity and Born charges with their ground state (6 atoms, 64 k-points, further k-points of its own for the field's response): 13 s on 4 vCPUs (AMD EPYC).", "phono3py and FourPhonon, phonon Boltzmann transport with three-phonon scattering and randomly sampled four-phonon processes, after a fit of force constants to given forces (6 atoms, 2,025 three-phonon q-points): 4.3 min on 16 vCPUs (AMD EPYC).", "Together these used 2.8 vCPU-hours."]}}